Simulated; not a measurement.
{"material": "amorphous SiO₂/largely crystalline HfO₂ with an oxide layer of 75% Li and 25% Ga", "family": "dipole layers between amorphous silica and largely crystalline hafnia", "design": {"dopant": "Li", "codopant": "Ga", "share": 25}, "added_cations_1e14_per_cm2": {"Ga": 1.81, "Li": 5.44}, "method": "Learned potentials made this structure. NEP89 quenched the two films, and PET-MAD relaxed them, and then, with every mass set to 25 u, melted the middle of the stack at 5000 K, held it at 3200 K for 4.5 ps, cooled it to 1400 K in 9 ps and then to 100 K, and relaxed it. r²SCAN at 500 eV (PAW, Γ point, dipole correction) then relaxed it for up to 12 steps, towards 0.12 eV/Å. Atoms tagged 0 stayed where the potentials put them, and those tagged 2 moved as one body. The undoped stacks' and crystalline oxides' values were calculated beforehand in the DFT code, with the same PAW files. A threshold shift is the vacuum step of a blank, which is the same stack with a layer of HfO₂, less this stack's.", "check_against_measurements": "This method missed its check: for six elements, differences between mean shifts were 0.32 V off, where 0.25 was allowed and predicting no change gives 0.44. That supports a large change's direction, and not its size. The other quantities are unchecked. No measured shift was compared for Ga. No measured shift was compared for Li.", "limits": "There is no silicon channel, gate metal or fixed charge, and the layer was put at the interface by hand. The potentials have no explicit long-range electrostatics. PET-MAD's energies favour large dipoles more than r²SCAN's do, so it probably exaggerates differences between layers. The slab's free faces can set its gap. The melt's height is fixed by an assumed volume for each oxide, which the added thickness mostly repeats.", "note": "This is one small glass. Its step scatters from glass to glass by 0.6 to 1.2 V, depending on the layer, so only the mean of many is a prediction. A state's shares are as the DFT code divides it among the atoms, and another division would give other shares.", "zero_of_the_shifts": "The blank only adds HfO₂ to HfO₂, which should shift nothing, yet its vacuum step lies 0.26 ± 0.05 V from that of the stack with no layer, for an unknown cause. So the zero of these shifts is unsure by about that much, and those from the blank were mostly more negative than the measured ones.", "threshold_shift_of_all_cells_V": {"mean": -0.715, "standard_error": 0.075, "cells": 126, "mean_from_the_stack_with_no_layer": -0.449}, "r2SCAN": {"vacuum_step_hafnia_less_silica_eV": -1.053, "slab_gap_eV": 4.131, "highest_filled_state_shares": {"O": 0.94, "Si": 0.01, "Hf": 0.04, "Li": 0.01, "Ga": 0.0}, "lowest_empty_state_shares": {"O": 0.45, "Si": 0.01, "Hf": 0.53, "Li": 0.01, "Ga": 0.0}, "threshold_shift_V": -0.118, "largest_force_left_eV_per_angstrom": 0.104, "dopants": {"Ga": {"effective_coordination_number": 4.25, "oxygen_bond_angstrom": 1.863, "share_of_its_oxygens_on_Si": 0.89, "share_of_its_oxygens_on_Hf": 0.11}, "Li": {"effective_coordination_number": 2.67, "oxygen_bond_angstrom": 1.96, "share_of_its_oxygens_on_Si": 0.62, "share_of_its_oxygens_on_Hf": 0.5}}, "Si_O_Si_bridges": 41, "oxygens_on_one_Si": 14, "O_O_bonds": 0}, "structure_from_the_learned_potentials": {"cell_angstrom": [10.5, 10.5, 28.0], "elements": "O O O O O Si Si O O O O O O O Si O O Si O O O Si Si Si Si O O Si O O O Si O Si O O O O O O O Si O O O Si O Si O O Si Si O O Si O Si O O Si Si O O O Si O Si O O Si O Si Hf Hf Hf Hf Hf O O O O Hf O O Hf O Hf Hf Hf O O O O Hf O Hf O O O O O O O O O O O O O O O Hf Hf O Hf O Hf O O O Hf O Hf O O O O Hf O Hf O Hf Hf Hf O O O O O O O O O Hf Li Li O Li Ga Li Ga O Li Li O O O O", "tags": "11101111001111100001111010001011000001101101100001000001001011000110000121212121212221212211122211122221221121121221221211112211111121221221221111111111111111", "positions_angstrom": [[3.714, 7.832, 13.492], [2.42, 7.278, 10.381], [2.42, 4.678, 10.124], [6.349, 4.383, 5.893], [6.791, 8.97, 9.392], [3.06, 5.935, 11.006], [4.16, 3.753, 14.88], [4.69, 5.967, 11.143], [3.03, 7.819, 6.245], [0.044, 4.913, 8.623], [0.17, 0.171, 10.262], [5.48, 3.063, 14.286], [7.532, 10.075, 11.623], [7.205, 4.92, 11.38], [2.926, 6.429, 13.841], [4.617, 9.996, 6.414], [5.6, 1.878, 5.899], [1.66, 4.864, 8.68], [2.139, 3.711, 7.647], [2.374, 5.775, 12.457], [7.071, 7.484, 11.489], [7.654, 3.4, 10.926], [2.481, 8.688, 9.584], [7.954, 4.515, 6.157], [6.319, 6.16, 10.86], [3.749, 8.804, 8.594], [10.024, 2.492, 7.579], [2.183, 3.877, 6.026], [6.523, 2.876, 9.94], [4.959, 3.397, 7.972], [1.098, 9.338, 12.502], [2.646, 1.211, 13.72], [3.728, 3.622, 5.596], [8.817, 10.15, 6.293], [9.662, 0.844, 5.562], [1.021, 2.878, 5.431], [1.15, 9.013, 8.592], [6.254, 1.814, 16.528], [6.417, 6.339, 9.263], [2.187, 6.271, 8.084], [9.88, 0.876, 12.776], [6.668, 2.163, 14.957], [5.723, 0.973, 8.372], [9.239, 8.587, 10.055], [3.012, 9.692, 10.735], [6.803, 7.678, 8.444], [1.872, 5.429, 5.618], [10.202, 9.527, 9.076], [5.679, 7.827, 7.275], [1.77, 6.718, 14.938], [5.149, 3.364, 6.345], [10.038, 2.383, 5.951], [9.385, 9.998, 7.794], [8.171, 4.303, 7.772], [5.798, 0.552, 6.79], [4.048, 1.918, 10.077], [9.48, 3.697, 8.521], [8.848, 3.365, 5.411], [1.767, 1.402, 12.288], [4.233, 8.568, 7.08], [7.736, 8.806, 10.734], [9.052, 3.345, 10.04], [7.244, 10.468, 6.41], [8.555, 5.945, 5.64], [9.135, 7.288, 6.36], [3.86, 0.227, 13.298], [5.243, 2.344, 9.157], [8.223, 7.359, 7.719], [0.26, 7.228, 6.538], [1.817, 6.752, 6.573], [8.934, 8.699, 5.558], [0.55, 0.255, 11.881], [0.945, 1.353, 22.153], [5.288, 4.799, 18.368], [3.54, 3.103, 21.068], [10.25, 8.488, 18.478], [8.788, 6.603, 21.045], [4.106, 3.878, 16.504], [2.423, 4.852, 20.772], [6.373, 6.542, 18.717], [7.668, 4.854, 20.76], [2.422, 2.97, 17.442], [4.911, 3.107, 22.541], [7.353, 10.098, 22.578], [6.205, 1.352, 22.164], [6.239, 7.872, 16.498], [3.541, 6.605, 21.065], [7.929, 3.181, 17.228], [8.786, 10.103, 21.044], [2.097, 3.101, 22.589], [6.448, 3.115, 18.729], [1.803, 0.323, 14.802], [5.638, 10.062, 18.565], [6.205, 4.853, 22.161], [10.155, 3.103, 22.52], [0.949, 4.851, 22.155], [1.132, 10.124, 18.501], [1.084, 1.576, 16.844], [2.96, 2.705, 14.373], [4.95, 1.359, 20.583], [4.95, 8.353, 20.581], [7.354, 6.603, 22.576], [2.096, 6.604, 22.582], [3.828, 6.401, 18.42], [7.669, 8.352, 20.757], [10.197, 1.356, 20.563], [3.86, 3.143, 18.93], [9.115, 3.135, 18.945], [10.198, 8.357, 20.565], [8.909, 1.406, 17.007], [7.049, 0.754, 14.285], [6.207, 8.351, 22.16], [7.806, 6.534, 17.095], [7.353, 3.104, 22.578], [0.949, 8.354, 22.152], [3.572, 1.096, 17.317], [3.538, 10.106, 21.064], [4.909, 10.106, 22.536], [8.984, 8.27, 16.921], [2.094, 10.104, 22.585], [2.158, 10.247, 16.755], [9.197, 4.837, 17.032], [5.276, 1.47, 18.345], [3.504, 8.607, 17.036], [10.156, 6.604, 22.519], [4.909, 6.605, 22.541], [1.622, 4.837, 17.057], [5.22, 8.16, 18.167], [0.962, 8.439, 16.603], [2.287, 6.805, 17.055], [1.054, 6.785, 18.593], [0.029, 4.888, 18.511], [8.786, 3.104, 21.045], [10.263, 1.337, 18.451], [2.422, 1.356, 20.77], [10.198, 4.852, 20.567], [9.342, 9.609, 14.678], [2.424, 8.357, 20.772], [4.948, 4.858, 20.582], [9.111, 10.108, 18.991], [10.153, 10.109, 22.518], [7.669, 1.353, 20.766], [9.054, 6.623, 18.895], [9.994, 7.952, 15.156], [4.487, 0.065, 9.931], [10.337, 0.691, 14.67], [7.771, 2.579, 12.264], [5.38, 8.333, 14.85], [8.066, 0.851, 12.761], [2.605, 2.506, 10.888], [2.959, 9.272, 12.564], [1.08, 3.102, 18.888], [8.25, 4.823, 14.419], [8.175, 10.298, 16.055], [3.978, 5.3, 14.389], [7.943, 3.144, 15.127], [8.595, 6.56, 15.059], [6.602, 4.861, 16.826]]}, "structure_after_r2SCAN": {"cell_angstrom": [10.5, 10.5, 28.0], "elements": "O O O O O Si Si O O O O O O O Si O O Si O O O Si Si Si Si O O Si O O O Si O Si O O O O O O O Si O O O Si O Si O O Si Si O O Si O Si O O Si Si O O O Si O Si O O Si O Si Hf Hf Hf Hf Hf O O O O Hf O O Hf O Hf Hf Hf O O O O Hf O Hf O O O O O O O O O O O O O O O Hf Hf O Hf O Hf O O O Hf O Hf O O O O Hf O Hf O Hf Hf Hf O O O O O O O O O Hf Li Li O Li Ga Li Ga O Li Li O O O O", "tags": "11101111001111100001111010001011000001101101100001000001001011000110000121212121212221212211122211122221221121121221221211112211111121221221221111111111111111", "positions_angstrom": [[3.595, 8.003, 13.374], [2.455, 7.308, 10.35], [2.434, 4.687, 10.112], [6.349, 4.383, 5.893], [6.814, 8.962, 9.404], [3.064, 5.962, 10.985], [3.906, 3.948, 14.749], [4.692, 5.948, 11.152], [3.03, 7.819, 6.245], [0.044, 4.913, 8.623], [0.1, 0.245, 10.178], [5.159, 3.208, 14.082], [7.59, 9.988, 11.697], [7.21, 4.88, 11.362], [2.819, 6.604, 13.745], [4.617, 9.996, 6.414], [5.6, 1.878, 5.899], [1.66, 4.864, 8.68], [2.139, 3.711, 7.647], [2.286, 5.864, 12.395], [7.097, 7.434, 11.469], [7.659, 3.347, 10.925], [2.477, 8.718, 9.573], [7.954, 4.515, 6.157], [6.326, 6.121, 10.849], [3.749, 8.804, 8.594], [10.024, 2.492, 7.579], [2.183, 3.877, 6.026], [6.584, 2.902, 9.84], [4.959, 3.397, 7.972], [0.939, 9.492, 12.437], [2.452, 1.406, 13.619], [3.728, 3.622, 5.596], [8.817, 10.15, 6.293], [9.662, 0.844, 5.562], [1.021, 2.878, 5.431], [1.15, 9.013, 8.592], [5.878, 2.086, 16.349], [6.399, 6.336, 9.252], [2.187, 6.271, 8.084], [9.82, 1.15, 12.654], [6.354, 2.343, 14.763], [5.723, 0.973, 8.372], [9.267, 8.564, 10.055], [2.958, 9.764, 10.701], [6.803, 7.678, 8.444], [1.872, 5.429, 5.618], [10.202, 9.527, 9.076], [5.679, 7.827, 7.275], [1.659, 6.902, 14.813], [5.149, 3.364, 6.345], [10.038, 2.383, 5.951], [9.385, 9.998, 7.794], [8.171, 4.303, 7.772], [5.798, 0.552, 6.79], [4.095, 1.936, 10.101], [9.48, 3.697, 8.521], [8.848, 3.365, 5.411], [1.705, 1.531, 12.12], [4.233, 8.568, 7.08], [7.764, 8.768, 10.742], [9.076, 3.331, 10.049], [7.244, 10.468, 6.41], [8.555, 5.945, 5.64], [9.135, 7.288, 6.36], [3.674, 0.374, 13.346], [5.27, 2.353, 9.153], [8.223, 7.359, 7.719], [0.26, 7.228, 6.538], [1.817, 6.752, 6.573], [8.934, 8.699, 5.558], [0.439, 0.421, 11.792], [0.519, 1.642, 21.944], [4.884, 5.076, 18.172], [3.113, 3.392, 20.859], [9.822, 8.771, 18.268], [8.362, 6.892, 20.836], [3.776, 4.08, 16.368], [1.997, 5.141, 20.564], [5.968, 6.826, 18.521], [7.242, 5.143, 20.552], [2.009, 3.233, 17.241], [4.484, 3.396, 22.333], [6.926, 10.386, 22.369], [5.778, 1.641, 21.956], [5.836, 8.187, 16.321], [3.114, 6.894, 20.857], [7.522, 3.475, 17.034], [8.36, 10.392, 20.835], [1.671, 3.39, 22.38], [6.041, 3.41, 18.538], [1.505, 0.575, 14.649], [5.221, 10.355, 18.379], [5.779, 5.142, 21.953], [9.728, 3.392, 22.311], [0.523, 5.14, 21.946], [0.711, 10.385, 18.304], [0.662, 1.834, 16.624], [2.675, 2.927, 14.256], [4.524, 1.648, 20.374], [4.524, 8.642, 20.372], [6.927, 6.892, 22.367], [1.669, 6.892, 22.373], [3.428, 6.673, 18.232], [7.243, 8.642, 20.548], [9.771, 1.646, 20.354], [3.436, 3.426, 18.74], [8.703, 3.435, 18.735], [9.771, 8.646, 20.356], [8.508, 1.69, 16.815], [6.702, 0.883, 14.21], [5.78, 8.64, 21.951], [7.386, 6.84, 16.894], [6.927, 3.393, 22.369], [0.523, 8.643, 21.944], [3.154, 1.356, 17.162], [3.112, 10.395, 20.856], [4.483, 10.395, 22.328], [8.537, 8.645, 16.696], [1.668, 10.393, 22.377], [1.778, 10.496, 16.593], [8.809, 5.124, 16.798], [4.865, 1.762, 18.15], [3.082, 8.892, 16.922], [9.73, 6.893, 22.31], [4.483, 6.894, 22.332], [1.239, 5.103, 16.892], [4.816, 8.449, 17.995], [0.542, 8.702, 16.343], [1.9, 7.078, 16.884], [0.618, 7.073, 18.386], [-0.375, 5.162, 18.297], [8.36, 3.393, 20.836], [9.853, 1.614, 18.249], [1.995, 1.644, 20.561], [9.771, 5.14, 20.358], [8.907, 10.053, 14.413], [1.998, 8.646, 20.563], [4.521, 5.147, 20.373], [8.688, 10.392, 18.786], [9.727, 10.398, 22.31], [7.242, 1.642, 20.558], [8.622, 6.933, 18.66], [9.516, 8.365, 14.958], [4.479, 0.093, 9.934], [10.13, 1.174, 14.642], [7.613, 2.469, 12.224], [5.086, 8.766, 14.644], [8.023, 0.769, 12.896], [2.616, 2.598, 10.784], [2.797, 9.443, 12.524], [0.664, 3.362, 18.683], [8.039, 5.074, 14.334], [7.722, 10.625, 15.931], [3.885, 5.505, 14.292], [7.597, 3.366, 14.937], [8.234, 6.899, 14.851], [6.216, 5.16, 16.625]]}, "run_times": ["melt and quench of 2 cells with the learned potential PET-MAD, 64 runs (158 atoms): 2,067 to 6,569 s each on 4 vCPUs (AMD EPYC, Intel Xeon).", "r²SCAN relaxation, 126 runs (158 atoms): 96 to 869 s each on 16 vCPUs (AMD EPYC, Intel Xeon).", "HSE06 single point, 4 runs (158 atoms): 362 to 880 s each on 16 vCPUs (AMD EPYC, Intel Xeon)."]}